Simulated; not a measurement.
{"formula": "YCu4Ag", "space_group": "F-43m", "property": "electric field gradients and quadrupole couplings", "method": {"name": "r²SCAN", "program": "dft", "known_error": "In our tests on 74 crystals, 83 quadrupole couplings of various elements lay typically 10% from the measured ones, and within 25% four times in five, though small ones can be far off."}, "notes": ["The gradients are for atoms at rest. Vzz is the tensor's principal value of largest size. A coupling is the size of eQVzz/h, for the isotope's tabulated quadrupole moment Q (Stone, IAEA, INDC(NDS)-0833, 2021)."], "structure": {"cell": {"a": 7.089}, "sites": [["Y", "4a", 0, 0, 0], ["Cu", "16e", 0.6238, 0.6238, 0.6238], ["Ag", "4c", 0.25, 0.25, 0.25]], "relaxed_in": "r²SCAN", "starting_structure": "a calculated one from the Open Quantum Materials Database"}, "values": {"sites": {"Y": {"Vzz_1e21_V_per_m2": 0.0}, "Cu": {"Vzz_1e21_V_per_m2": -3.84, "asymmetry": 0.0, "Vzz_axis": "along ⟨111⟩", "isotope": "63Cu", "quadrupole_coupling_size_MHz": 20.4, "highest_NQR_line_MHz": 10.2}, "Ag": {"Vzz_1e21_V_per_m2": 0.0}}}, "ground_state": {"method": "r²SCAN", "program": "dft", "energy_above_hull_meV_per_atom": 0, "magnetic_order": "none"}, "notes_on_the_results": {"notes": ["Among the atoms of Cu, Vzz lies along 4 different directions.", "By Löwdin's projections, Cu's d orbitals hold 9.76 electrons, and dxy + dx²−y² − (dxz + dyz)/2 − dz² is 0.00, with z along the axis of Vzz. These counts move charge from anions to cations, so they compare only between sites with like neighbours, and to about 0.03 electron. A positive imbalance makes Vzz more positive, but uneven p orbitals, which aren't counted, often outweigh it."]}, "run_times": {"this_property": ["r²SCAN single point with electric field gradients, 2 runs (6 atoms): 15 s (13×13×13 k-mesh) and 22 s (16×16×16 k-mesh) on 4 vCPUs (AMD EPYC).", "r²SCAN single point (6 atoms, 1,024 k-points): 13 s on 4 vCPUs (AMD EPYC).", "Together these used 3.3 vCPU-minutes."]}}